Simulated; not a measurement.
{"formula": "LaAgO3", "space_group": "Pbcm", "property": "elastic stiffness", "method": {"name": "r²SCAN, from the stresses under strains of about 1% with the atoms relaxed, at 0 K", "program": "dft", "known_error": "In our tests of r²SCAN on semiconductors and insulators without moments, the bulk modulus was typically 6% from the measured one (167 crystals), and the shear modulus 4%, mostly too high (57)."}, "notes": ["The constants are the independent ones, in Voigt's notation, with x along a and y in the plane of a and b.", "The first three moduli are a polycrystal's, as Hill's means of Reuss's and Voigt's bounds, and they give the sound speeds and the Debye temperature. The hydrostatic bulk modulus is a single crystal's, in the limit of zero pressure. The minimum conductivity is Cahill's estimate of what vibrations alone would carry in the same solid fully disordered, at high temperature, and isn't the crystal's.", "An elastically stable crystal can still have unstable vibrations.", "The remaining notes are on the crystal's structure and ground state.", "In our tests on oxides and fluorides of Cu or Ag that is beyond divalent, the gap in r²SCAN was typically 45 to 65% narrower than HSE06's, which may itself be too wide."], "caution": "The crystal's structure or ground state is in some doubt; see the notes after the results.", "structure": {"cell": {"a": 4.018, "b": 13.094, "c": 5.7}, "sites": [["Ag", "4d", 0.0773, 0.1721, 0.25], ["La", "4d", 0.2623, 0.9182, 0.25], ["O", "4c", 0.8305, 0.25, 0], ["O", "8e", 0.255, 0.0796, 0.0068]], "relaxed_in": "r²SCAN", "starting_structure": "a calculated one from the Open Quantum Materials Database"}, "values": {"bulk_modulus_GPa": 113, "shear_modulus_GPa": 49.5, "young_modulus_GPa": 129, "poisson_ratio": 0.31, "elastically_stable": true, "elastic_constants_GPa": {"C11": 146, "C12": 76.5, "C13": 81.2, "C22": 161, "C23": 77.1, "C33": 275, "C44": 53.9, "C55": 37.3, "C66": 50.3}, "density_g_per_cm3": 6.53, "hydrostatic_bulk_modulus_GPa": 109, "bulk_modulus_bounds_GPa": [109, 117], "shear_modulus_bounds_GPa": [47.5, 51.4], "universal_anisotropy_index": 0.48, "bulk_over_shear_modulus": 2.28, "young_moduli_along_x_y_z_GPa": [101, 116, 220], "linear_compressibilities_along_x_y_z_per_TPa": [4.22, 3.54, 1.4], "longitudinal_sound_speed_km_per_s": 5.24, "transverse_sound_speed_km_per_s": 2.75, "mean_sound_speed_km_per_s": 3.08, "debye_temperature_K": 372, "minimum_lattice_thermal_conductivity_W_per_m_K": 0.98}, "ground_state": {"method": "r²SCAN", "program": "dft", "energy_above_hull_meV_per_atom": 0, "magnetic_order": "none"}, "notes_on_the_results": {"notes": ["The remaining notes are on the crystal's structure and ground state.", "Learned potentials relaxed some other structures of this formula and put them higher, and DFT didn't calculate them, so one may still be lower."]}, "run_times": {"this_property": ["r²SCAN relaxation in a fixed cell for the elastic constants, 7 runs (20 atoms, 72 k-points): from 9 s (2 steps) to 22 s (5 steps) on 16 vCPUs (AMD EPYC), summing to 2.0 min."]}}